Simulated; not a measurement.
{"formula": "ZrNi2Ir", "space_group": "P4/mmm", "property": "Bader charges", "method": {"name": "r²SCAN, with Bader's analysis of the density", "program": "our DFT code", "known_error": "In our tests on over 100 crystals, our DFT code's and VASP's mean charges of an element differed by 0.01 e in the median, and by about 0.3 e at most, in perchlorates, where our DFT code's match a calculation with all the electrons."}, "notes": ["A Bader charge is not an oxidation state: in a salt it's usually smaller, and in an alloy it also counts how the atoms share the space.", "Our own script averages the atoms' charges, and gives any maximum of the density on a bond between two like atoms of a non-metal or metalloid to those atoms.", "Electrons between the atoms, as in an electride, count as an atom's unless the density has a maximum there.", "The values leave out spin–orbit coupling."], "caution": "The crystal's structure or ground state is in some doubt; see the notes after the results.", "structure": {"cell": {"a": 3.808, "c": 3.814}, "sites": [["Zr", "1a", 0, 0, 0], ["Ni", "2e", 0, 0.5, 0.5], ["Ir", "1c", 0.5, 0.5, 0]], "relaxed_in": "r²SCAN", "starting_structure": "a calculated one from the Alexandria database"}, "values": {"mean_charges_e": {"Zr": 1.7, "Ni": -0.27, "Ir": -1.15}, "mean_basin_volumes_Å3": {"Zr": 11.6, "Ni": 12.3, "Ir": 19.1}}, "ground_state": {"method": "r²SCAN", "program": "our DFT code", "energy_above_hull_meV_per_atom": 4, "magnetic_order": "ferromagnetic"}, "notes_on_the_results": {"notes": ["The remaining notes are on the crystal's structure and ground state.", "DFT often gives a metal weak moments that the real one lacks, so this one's may not be real."]}, "run_times": {"this_property": ["Our DFT code, r²SCAN single point with Bader charges (4 atoms, 3,718 k-points, spin-polarised): 95 s on 4 vCPUs (AMD EPYC)."]}}